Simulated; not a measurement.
{"formula": "Sc6AuC4", "space_group": "Cmcm", "property": "plasma frequency and Fermi velocity", "method": {"name": "r²SCAN", "program": "The DFT code and BoltzTraP2 26.3.1", "known_error": "In our tests on 28 metals, its plasma frequencies missed the measured ones by 13% in the median and were mostly too high, most of all in the magnets Fe and FeSn, at 1.7 and 2.6 times the measured."}, "notes": ["BoltzTraP2 interpolated the bands from 309 irreducible k-points. The sums over the Fermi surface are at 300 K, without spin–orbit coupling. The plasma frequency is Drude's, unscreened. All electrons are taken to have one mean free path λ, which isn't calculated. Correlations that make electrons heavier are left out."], "values": {"plasma_frequency_eV": 2.09, "rms_fermi_velocity_1e5_m_per_s": 2.99, "resistivity_times_mean_free_path_1e-16_ohm_m2": 41.4, "lowest_plasma_frequency_eV": 0.93, "highest_plasma_frequency_eV": 3.3, "resistivity_times_mean_free_path_along_best_axis_1e-16_ohm_m2": 18.9, "resistivity_times_mean_free_path_along_worst_axis_1e-16_ohm_m2": 112}, "structure": {"cell": {"a": 3.438, "b": 11.165, "c": 17.611}, "sites": [["Sc", "4a", 0, 0, 0], ["Sc", "4c", 0, 0.1619, 0.25], ["Sc", "8f", 0, 0.2703, 0.5747], ["Sc", "8f", 0, 0.4701, 0.1437], ["Au", "4c", 0, 0.8567, 0.25], ["C", "8f", 0, 0.0938, 0.1315], ["C", "8f", 0, 0.3626, 0.0408]], "relaxed_in": "r²SCAN", "starting_structure": "a calculated one from the Alexandria database"}, "ground_state": {"method": "r²SCAN", "program": "dft", "energy_above_hull_meV_per_atom": 64, "magnetic_order": "none"}, "notes_on_the_results": {"notes": ["The plasma frequency is 3.30 eV along a, 1.14 along b and 0.93 along c, with a root mean square of 2.09. On their own k-mesh, these sums have 0.29 states per eV and atom at the Fermi level.", "The resistivity times λ is 18.9 × 10⁻¹⁶ Ω m² along a, 95.4 along b and 112 along c, with a harmonic mean of 41.4."]}, "run_times": {"this_property": ["r²SCAN single point with band energies, 5 runs (22 atoms, 160 k-points): from 26 s (bands at 143 k-points) to 70 s (bands at 309 k-points) on 16 vCPUs, summing to 3.8 min.", "BoltzTraP2, band interpolation and Boltzmann transport, 3 runs (22 atoms, 9 bands): from 3 s (54 irreducible k-points) to 4 s (309 irreducible k-points) on 4 vCPUs (Intel Xeon), summing to 11 s.", "Together these used 61 vCPU-minutes."]}}